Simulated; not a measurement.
{"property": "migration barrier of a dopant or an impurity", "host": "TiO2", "host_structure": "rutile", "guest": "H", "defect": "interstitial H", "charge": 1, "unpaired_electrons": 0, "choice_of_charge": "A rough first look in r²SCAN tried the charges +1 and −1, and set aside −1, for which it had no lowest form that held its carriers. This one was taken as the only one left. It needn't be the stable one at a given Fermi level.", "definition": "The highest point of the lowest path that was found on which the guest can travel without end in at least one direction, counted from the defect's lowest form (a form is a relaxed local minimum), at a fixed charge and spin. As for diffusion in equilibrium, the path needn't pass through that form, though a guest that starts there has to get out of it first. The guest may take a host atom's site while that atom stays beside it (within 3.3 Å for the lowest form, unless the path has a lower one, and about 4.5 Å on the way, or 0.3 Å more in the larger cell). It leaves out the energy to form the defect, and any trapping at others.", "method": "Plane-wave PAW DFT in our DFT code, on the host's r²SCAN lattice, with the supercell fixed and all atoms free. Forms were relaxed from many starts and joined by climbing-image elastic bands, in r²SCAN at 420 eV, in 72 sites with one mean-value k-point. The search then went on from its low forms and hops in 270 sites with one mean-value k-point. In all it took 64 relaxations and 40 bands in r²SCAN. r²SCAN's barrier is from single points on the deciding structures, at 520 eV with 2×2×2 k-points. HSE06's adds to each of those the change from r²SCAN to HSE06 in the 72-site cell, where both relaxed the forms and the bands. HSE06 had no search of its own. The barrier has no spin polarisation. Single points at 420 eV, with the searches' k-points, then tested the lowest form and the highest saddle against r²SCAN's triplet and, if that lay under 2.5 eV above, against a start with opposite spins. Warnings about magnetism can come from those. A charged cell has a uniform background, and no correction, which would nearly cancel in a barrier. There is no zero-point, thermal, spin–orbit or added dispersion term.", "known_errors": "Against measured barriers of interstitials, r²SCAN missed 13 in covalent semiconductors, mostly silicon, by 0.11 eV on average (at worst 0.75 too low); 5 of H, Li and He in TiO₂, SnO₂ and In₂O₃ by 0.42 eV on average (at worst 1.15 too low); and 10 loosely measured ones, most in nitrides, by 0.43 eV on average (at worst 1.15 too low). HSE06 did about as well. None was of a halogen or in HfO₂, ZrO₂ or Al₂O₃, and a measured barrier can include trapping or be along a harder direction. The search can miss a lower form or path. A second one, with other random starts and twice the effort, moved 3 of 97 barriers by over 0.1 eV. VASP, on the same structures, came within 0.02 eV of 18 r²SCAN barriers of closed-shell defects in hosts with a gap, on average, and 0.11 at worst.", "doubts": ["Some of these results are doubtful; see the notes after them."], "migration_barrier_eV": {"r2SCAN": 0.69, "HSE06": 0.72}, "r2SCAN_barrier_is_for_travel": "along [0 0 1]", "directions": {"about": "These are r²SCAN's as relaxed, and those by extent count from form A. Directions and planes are in the conventional cell, and stand for their equivalents, which together may span more dimensions than one path does. All but the lowest had a lighter search, and so are upper bounds.", "r2SCAN_barriers_by_extent_of_travel_eV": {"along [0 0 1]": 0.69, "in all three dimensions": 1.04}}, "path": {"about": "Structures and energies here are r²SCAN's as relaxed, before the final single points, and energies count from form A. A letter stands for all of a form's copies by symmetry, and a hop may be taken either way. Up to five of the lowest forms are listed, with those on the path. Other atoms than those named may lie well off their sites.", "forms": {"A": {"r2SCAN_energy_eV": 0.0, "is": "H between the sites. Nearest to the guest are 1 O at 0.98 Å."}}, "hops": [{"hop": 1, "between": ["A", "A"], "largest_moves": "H by 1.6 Å", "r2SCAN_energies_along_it_eV": [0.0, 0.16, 0.69, 0.14, 0.0], "is_the_highest": true}], "a_sequence_of_hops_that_repeats": [1], "at_the_highest_saddle": "Nearest to the guest are 2 O at 1.22 to 1.26 Å and 1 Ti at 2.06 Å."}, "r2SCAN_as_relaxed_by_sites_in_the_supercell_eV": {"72": 0.68, "270": 0.69, "72, for the larger cell's form and saddle": 0.68}, "structures": {"about": "The cells are the host's r²SCAN ones. The atoms are those within 4.5 Å of the guest, in Å from it, as r²SCAN relaxed them. The saddle needn't lie beside the lowest form.", "space_group": "P4_2/mnm (136)", "conventional_cell_ang": [[4.597, 0.0, 0.0], [0.0, 4.597, 0.0], [0.0, 0.0, 2.953]], "supercell_ang": [[13.791, 0.0, 0.0], [0.0, 13.791, 0.0], [0.0, 0.0, 14.767]], "lowest_form": ["H 0.00 0.00 0.00", "O 0.76 -0.61 0.00", "O -1.81 1.04 -0.01", "O 0.44 1.60 1.47", "O 0.45 1.60 -1.48", "O -1.39 -1.25 1.47", "O -1.38 -1.25 -1.48", "Ti -0.51 -2.33 -0.01", "Ti 1.94 0.26 1.54", "Ti 1.94 0.26 -1.55", "Ti -0.47 2.60 0.00", "O 2.73 1.08 -0.01", "Ti -2.76 0.17 1.46", "Ti -2.76 0.17 -1.47", "O 0.93 -0.70 2.94", "O 0.93 -0.70 -2.96", "O 0.44 -3.01 1.47", "O 0.44 -3.01 -1.48", "Ti -0.47 -2.05 2.93", "Ti -0.47 -2.05 -2.94", "O -1.86 1.07 2.94", "O -1.86 1.07 -2.96", "O 3.19 -1.21 1.45", "O 3.19 -1.21 -1.46", "O -3.67 -0.71 -0.01", "Ti -0.45 2.44 2.93", "Ti -0.45 2.43 -2.94", "O -1.37 3.38 1.48", "O -1.37 3.38 -1.49", "O 0.93 3.90 -0.01", "O -1.89 -3.55 -0.01", "O 2.73 1.10 2.97", "O 2.73 1.10 -2.98", "O 2.73 -3.52 -0.01"], "highest_saddle": ["H 0.00 0.00 0.00", "O -0.10 1.01 0.68", "O -0.53 -0.97 -0.60", "Ti -1.86 -0.25 0.86", "O 2.14 0.66 -0.70", "Ti 0.74 2.20 -0.72", "O 1.63 -1.65 0.81", "O -0.19 1.18 -2.17", "O -0.73 -1.15 2.27", "O -2.52 0.64 -0.69", "Ti -1.59 -0.19 -2.17", "Ti 0.74 -2.57 -0.68", "Ti 0.74 1.98 2.27", "Ti 3.06 -0.24 0.77", "O 2.12 0.65 2.26", "O 1.63 -1.65 -2.17", "Ti 0.67 -2.48 2.26", "O 1.59 2.95 0.80", "O -2.50 0.67 2.30", "O -0.20 -3.42 0.78", "O -3.01 -1.67 0.79", "O -0.68 3.45 -0.68", "Ti 2.99 -0.20 -2.15", "O -0.68 -1.13 -3.63", "O -0.18 1.13 3.74", "O -2.95 -1.66 -2.13", "O -0.21 -3.40 -2.13", "O 1.63 2.96 -2.19", "Ti -1.56 -0.28 3.78", "O -0.70 3.40 2.24", "O 3.91 -1.15 -0.69", "Ti 0.68 2.05 -3.65", "O 2.11 0.65 -3.64", "O -3.00 2.95 0.79", "O 1.60 -1.64 3.74", "O -2.47 0.66 -3.62", "Ti 0.73 -2.52 -3.63"]}, "notes_on_the_results": {"doubts": ["The test that the top is a first-order saddle didn't settle."]}, "warnings_in_any_run_including_those_set_aside": {"cutoff_below_recommended": "The cutoff of 420 eV is below the recommended 500 eV.", "neb_end_point": "The last end point has a residual force of 0.0687 eV/Å, so the barrier from this end point is underestimated.", "lost_moment": "An atom or the cell lost its initial magnetic moment.", "no_starting_moments": "The calculation may have missed a lower-energy magnetic state."}, "run_times": ["a first look at one charge, with several r²SCAN relaxations side by side, in our DFT code (73 atoms): 88 s on 16 vCPUs (AMD EPYC).", "a stretch of the search, which is many r²SCAN relaxations and elastic bands, in our DFT code, 2 runs (73 to 271 atoms): 2,910 to 5,314 s each on 16 vCPUs (AMD EPYC).", "r²SCAN single point, in our DFT code, 2 runs (73 atoms): 17 to 18 s each on 16 vCPUs (AMD EPYC).", "r²SCAN single point, at the higher cutoff and on the finer mesh, in our DFT code, 2 runs (271 atoms): 321 to 324 s each on 16 vCPUs (AMD EPYC).", "relaxations in r²SCAN and then in HSE06, in our DFT code (73 atoms): 69 s on 16 vCPUs (AMD EPYC).", "elastic bands in r²SCAN and then in HSE06, with their ends' relaxations, in our DFT code (73 atoms): 258 s on 16 vCPUs (AMD EPYC).", "HSE06 single point, in our DFT code (73 atoms): 45 s on 16 vCPUs (AMD EPYC).", "r²SCAN single points that test a closed shell against spin-polarised states, in our DFT code, 3 runs (73 to 271 atoms): 37 to 892 s each on 16 vCPUs (AMD EPYC)."]}